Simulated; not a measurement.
{"formula": "BaCr(PO4)2", "space_group": "C2/m", "property": "orbital make-up of the electronic states", "method": {"name": "r²SCAN+U (U = 1 eV on Cr), with Löwdin's projections of the states", "program": "our DFT code", "known_error": "In our tests on eleven compounds of Cr to Ni, VASP's U, which acts on other orbitals than our DFT code's, gave the d states 1 to 9 points more of the valence edge, in one made the lowest empty state another band's, and moved the d states' centre up by up to 0.4 eV and the anion's p down by up to 0.6 in the five where those were compared, while another choice of orbitals often changes a share by 10 to 60% of itself."}, "notes": ["Our DFT code projects the states on free atoms' orbitals, made orthogonal by Löwdin's method, and our own script averages over energy, so counts and shares are approximate.", "A shell's centre is the mean energy of the middle 80% of its filled states, over all its element's atoms, and its marks are the means around their 10% and 90% points. Its count includes its share of the bonds, so a formally empty shell has one too.", "What a shell has below the lowest energy that is counted, as in the 2s bands of N, O and F, is left out, so its count can be short.", "Energies are from the valence-band top, and states are counted down to −12 eV, or −17 for Ba 5p. A shell may have gaps between its marks, so its centre is a mean and needn't be a level. Weight in a distant band can pull a mark far out, and the centre too.", "The U lowers the filled states of the shell that it acts on and raises the empty ones, so these figures depend on its size.", "The shares of the highest filled and the lowest empty state are means over any states that are degenerate with them. Those within 0.3 eV can differ, since a flatter band nearby can outweigh that state.", "The rest of the states lies in shells that aren't named, such as most elements' outer s, or in no orbital, as between the atoms. Most metals' empty p shells aren't projected on, so their neighbours' counts and shares take in part of that weight.", "The empty d shell of Ba is projected on for the shares, and not for the counts.", "The d shell of Ba is wide enough to take in part of the neighbours' states, so its weight in the filled states can be too high.", "These states are calculated without spin–orbit coupling, which would split Ba 5p.", "The remaining notes are on the crystal's structure and ground state.", "r²SCAN+U can choose the wrong magnetic order, or give one to a crystal that really has none."], "caution": "The crystal's structure or ground state is in some doubt; see the notes after the results.", "values": {"filled_shells": {"Ba 5p": {"electrons_per_atom": 6.0, "centre_eV": -10.46, "lower_mark_eV": -10.6, "upper_mark_eV": -9.3}, "Cr 3d": {"electrons_per_atom": 3.9, "centre_eV": -3.29, "lower_mark_eV": -6.9, "upper_mark_eV": -0.4}, "P 3p": {"electrons_per_atom": 1.0, "centre_eV": -5.36, "lower_mark_eV": -6.9, "upper_mark_eV": -2.5}, "O 2p": {"electrons_per_atom": 5.0, "centre_eV": -3.19, "lower_mark_eV": -6.9, "upper_mark_eV": -0.9}}, "shares_within_0.3_eV_of_the_valence_band_top_percent": {"O 2p": 61, "Cr 3d": 35, "Ba 5d": 1, "the rest": 3}, "shares_within_0.3_eV_of_the_conduction_band_bottom_percent": {"Cr 3d": 58, "O 2p": 37, "P 3p": 2, "the rest": 3}, "shares_of_the_highest_filled_state_percent": {"O 2p": 62, "Cr 3d": 34, "the rest": 3}, "shares_of_the_lowest_empty_state_percent": {"Cr 3d": 66, "O 2p": 28, "P 3p": 3, "the rest": 4}, "other_spins_edge_below_the_valence_band_top_eV": 0.43, "other_spins_edge_above_the_conduction_band_bottom_eV": 2.32, "top_and_bottom_have_opposite_spins": false}, "structure": {"cell": {"a": 7.968, "b": 5.172, "c": 7.744, "beta": 95.67}, "sites": [["Ba", "2a", 0, 0, 0], ["Cr", "2c", 0, 0, 0.5], ["P", "4i", 0.373, 0, 0.7012], ["O", "4i", 0.2302, 0, 0.5504], ["O", "4i", 0.3167, 0, 0.8822], ["O", "8j", 0.0194, 0.2556, 0.3201]], "relaxed_in": "r²SCAN+U (U = 1 eV on Cr)", "starting_structure": "a calculated one, made by putting other elements into a structure from the Materials Project or the Crystallography Open Database and relaxing it with the learned potential PET-OMat"}, "ground_state": {"method": "r²SCAN+U", "program": "our DFT code", "energy_above_hull_meV_per_atom": 7, "magnetic_order": "ferromagnetic", "kind_of_order_is_decided_in_this_method": false}, "notes_on_the_results": {"notes": ["The highest energy at which Ba 5p holds most of the states is −10.38 eV, and the next band begins 1.20 eV above that.", "The remaining notes are on the crystal's structure and ground state.", "The magnetic order is undecided, since the lowest states are too close to rank with confidence.", "The electrons with a U may settle in several states, and this is the lowest that a search found in this cell.", "In our tests on oxides of tetravalent or pentavalent Cr, so narrow a gap in r²SCAN with a U was typically a quarter of HSE06's. So it may be several times too narrow, though the only one that we could set against measurement was too wide."]}, "run_times": {"this_property": ["Our DFT code, r²SCAN+U single point with density of states, 2 runs (12 atoms, 196 k-points, 1,352-point k-mesh for the density of states, spin-polarised): 41 to 42 s each on 16 vCPUs (AMD EPYC).", "Of these, the runs added for the analysis of the shells (methods run: r²SCAN+U) used 11 vCPU-minutes.", "Of these, the runs added for the analysis of the band edges (methods run: r²SCAN+U) used 11 vCPU-minutes.", "A calculation may also rest on runs that weren't added for it."]}}